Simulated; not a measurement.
{"formula": "Sr3Pt2In3", "space_group": "C2/m", "property": "orbital make-up of the electronic states", "method": {"name": "r²SCAN, with Löwdin's projections of the states", "program": "our DFT code", "known_error": "In our tests on 61 crystals, our DFT code and VASP agreed within 0.05 eV on a centre and 1 point on a share nine times in ten, but another choice of orbitals often changes a share by 10 to 60% of itself, and typically moves a centre by 0.1 eV, or by 0.3 for an early metal's d and 0.7 for a metal's p."}, "notes": ["Our DFT code projects the states on free atoms' orbitals, made orthogonal by Löwdin's method, and our own script averages over energy, so counts and shares are approximate.", "A shell's centre is the mean energy of the middle 80% of its filled states, over all its element's atoms, and its marks are the means around their 10% and 90% points. Its count includes its share of the bonds, so a formally empty shell has one too.", "Energies are from the Fermi level, and states are counted down to −12 eV, or −17 for In 5s and In 5p. A shell may have gaps between its marks, so its centre is a mean and needn't be a level. Weight in a distant band can pull a mark far out, and the centre too.", "Densities of states are of both spins, and are converged to about 5%, except beside narrow peaks and in dips. Those at the Fermi level are averaged over about 0.1 eV, so beside a steep edge they take in its tail.", "The rest of the states lies in shells that aren't named, such as most elements' outer s, or in no orbital, as between the atoms. Most metals' empty p shells aren't projected on, so their neighbours' counts and shares take in part of that weight.", "The empty d shell of Sr is projected on for the shares, and not for the counts.", "The d shell of Sr is wide enough to take in part of the neighbours' states, so its weight at the Fermi level can be too high.", "These states are calculated without spin–orbit coupling, which would split In 5p and Pt 5d."], "structure": {"cell": {"a": 17.959, "b": 4.574, "c": 5.676, "beta": 101.24}, "sites": [["Sr", "2a", 0, 0, 0], ["Sr", "4i", 0.1625, 0, 0.5776], ["Pt", "4i", 0.22, 0, 0.1012], ["In", "2d", 0, 0.5, 0.5], ["In", "4i", 0.3586, 0, 0.9316]], "relaxed_in": "r²SCAN", "starting_structure": "a calculated one from the Alexandria database"}, "values": {"filled_shells": {"Pt 5d": {"electrons_per_atom": 9.2, "centre_eV": -3.09, "lower_mark_eV": -4.4, "upper_mark_eV": -1.8}, "In 5s": {"electrons_per_atom": 1.5, "centre_eV": -5.33, "lower_mark_eV": -7.1, "upper_mark_eV": -2.0}, "In 5p": {"electrons_per_atom": 2.5, "centre_eV": -1.88, "lower_mark_eV": -4.8, "upper_mark_eV": -0.3}}, "states_at_the_fermi_level_per_eV_per_atom": 0.43, "mean_states_per_eV_per_atom_in_ranges_from_the_fermi_level": {"−1.5 to 0 eV": 0.51, "−0.3 to 0 eV": 0.45, "0 to 0.3 eV": 0.44, "0 to 1.5 eV": 0.48}, "shares_at_the_fermi_level_percent": {"In 5p": 49, "Sr 4d": 27, "Pt 5d": 10, "In 5s": 4, "the rest": 10}, "states_at_the_fermi_level_per_eV_per_atom_of_its_element": {"Sr 4d": 0.31, "Pt 5d": 0.17, "In 5s": 0.048, "In 5p": 0.56}}, "ground_state": {"method": "r²SCAN", "program": "our DFT code", "energy_above_hull_meV_per_atom": 67, "magnetic_order": "none"}, "notes_on_the_results": {"notes": ["Within 1.5 eV of the Fermi level the density of states, per eV and atom and averaged over about 0.1 eV, is highest (0.70) at the lower end of that range. Within 1.5 eV of the Fermi level it is lowest (0.38) at −1.05 eV."]}, "run_times": {"this_property": ["Our DFT code, r²SCAN single point with density of states, 2 runs (8 atoms, 448 k-points, 2,700-point k-mesh for the density of states): 97 s to 2.0 min each on 16 vCPUs (Intel Xeon).", "Of these, the runs added for the analysis of the shells (methods run: r²SCAN) used 26 vCPU-minutes.", "Of these, the runs added for the analysis of the Fermi level (methods run: r²SCAN) used 33 vCPU-minutes.", "A calculation may also rest on runs that weren't added for it."]}}